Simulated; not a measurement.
{"formula": "Sr3Pr2UP6", "space_group": "C2/m", "property": "effective masses", "method": {"name": "r²SCAN+rVV10 without spin–orbit coupling or phonons, as the bare bands' conductivity masses, averaged over each edge's carriers at 300 K", "program": "Our DFT code and BoltzTraP2 26.3.1"}, "notes": ["A carrier's mass is the harmonic mean over directions.", "The distance to the next band is the least at one k-point, among the states within 0.1 eV of the edge.", "Real 4f levels, which are left out, can lie within the gap, and then take the place of a band edge.", "In reality an actinide's 5f bands are much changed by spin–orbit coupling and by correlation, which are left out, so the figures for any edge that is made of them are only a rough guide.", "Coordinates of k are in the reciprocal axes of the conventional cell.", "The remaining notes are on the crystal's structure and ground state.", "Pr is calculated as trivalent, with its 4f electrons held in the core, so their moment and levels are left out. Its PAW file is pslibrary's, regenerated with an added f projector that was set by agreement with VASP.", "With spin–orbit coupling a gap in r²SCAN+rVV10 is usually too narrow, so it needn't be nearer the real one than the gap without.", "The ground state's values with spin–orbit coupling are our DFT code's without it, plus the changes that VASP finds in r²SCAN, since our DFT code can't add it with our PAW files that hold 4f electrons in the core."], "caution": "Some of these results are doubtful; see the notes after them.", "structure": {"cell": {"a": 7.276, "b": 12.592, "c": 7.379, "beta": 109.28}, "sites": [["Sr", "2a", 0, 0, 0], ["Sr", "4g", 0, 0.3292, 0], ["Pr", "4h", 0, 0.166, 0.5], ["U", "2d", 0, 0.5, 0.5], ["P", "4i", 0.2679, 0, 0.7199], ["P", "8j", 0.2276, 0.3459, 0.7216]], "relaxed_in": "r²SCAN+rVV10", "starting_structure": "a calculated one from the Alexandria database"}, "values": {"electron_mass_mₑ": 7.4, "electron_masses_by_direction_mₑ": {"along b": 6.3, "at 15° from a": 7.6, "at 15° from the normal to the ab plane": 8.8}, "electron_density_of_states_mass_mₑ": 8.3, "effective_density_of_conduction_states_at_300_K_per_cm3": 6.1e+20, "conduction_bottom_at": "near k = (0.64, 0, −0.34)", "distance_to_the_next_conduction_band_eV": 0.1, "hole_mass_mₑ": 1.2, "hole_masses_by_direction_mₑ": {"at 3° from the normal to the bc plane": 0.78, "along b": 1.5, "at 3° from c": 1.9}, "hole_density_of_states_mass_mₑ": 2.8, "effective_density_of_valence_states_at_300_K_per_cm3": 1.2e+20, "valence_top_at": "zone-boundary point k = (0, 1, 0.5)", "distance_to_the_next_valence_band_eV": 0.21}, "ground_state": {"method": "r²SCAN+rVV10", "program": "our DFT code", "energy_above_hull_meV_per_atom": 32, "magnetic_order_without_4f_moments": "none"}, "notes_on_the_results": {"notes": ["The conduction band comes within 0.02 eV of its bottom at the zone-boundary point k = (0, 1, 0.5) too.", "HSE06 puts the conduction bottom at zone-boundary point k = (0, 1, 0), so the electrons' masses may differ from these.", "The remaining notes are on the crystal's structure and ground state.", "The ground state's band edges weren't searched for again with spin–orbit coupling, so its gap with that may be too wide.", "At its size, the gap in r²SCAN+rVV10 is typically 20 to 40% too narrow, by our tests, and can be under half the real one."], "on_the_method": {"known_error": "We have no test on bands as narrow as its electrons', whose masses depend strongly on the functional, and whose real carriers often hop as small polarons."}}, "run_times": {"this_property": ["Our DFT code, r²SCAN+rVV10 single point with band energies, 5 runs (12 atoms, 84 k-points): from 13 s (bands at 60 k-points) to 64 s (bands at 292 k-points) on 16 vCPUs (Intel Xeon), summing to 2.9 min.", "Our DFT code, r²SCAN+rVV10 single point with band energies (12 atoms, 84 k-points, bands at 1 k-point): 40 s on 4 vCPUs (Intel Xeon).", "BoltzTraP2, band interpolation and Boltzmann transport (12 atoms, 10 bands, 583 irreducible k-points): 7 s on 4 vCPUs (AMD EPYC).", "Together these used 49 vCPU-minutes."]}}